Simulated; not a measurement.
{"formula": "Tl3Cu2PdBr8", "space_group": "P-3m1", "property": "magnetic ground state among collinear orders", "method": {"name": "r²SCAN+U+rVV10 (U = 3 eV on Cu)", "program": "dft", "known_error": "It can choose the wrong order, or give one to a crystal that really has none, and on three antiferromagnets of divalent Cu in our tests, r²SCAN with a U made the strongest coupling 1.3 to 1.9 times the measured one. Its competing phases and elements may have used any of our builds. Put on one zero, their energies agreed within 0.13 meV per atom in nine of ten, but about one magnetic run in fifty ended in another state."}, "notes": ["The moments are spins alone, and a site's is that within a sphere whose radius is about 0.4 of its atom's shortest bond.", "The values with spin–orbit coupling rest on a further run, with no atom moved and the spins started along c. All the others leave it out."], "caution": "Some of these results are doubtful; see the notes after them.", "values": {"magnetic_order": "ferromagnetic", "kind_of_order_is_decided_in_this_method": false, "net_moment_μB_per_formula_unit": 0.62, "magnetisation_T": 0.018, "site_moments_μB": {"Pd": 0.32}, "spin_polarisation_at_fermi_level_percent": -20, "with_spin_orbit": {"sizes_of_spin_moments_μB": {"Pd": 0.44}, "net_spin_moment_μB_per_formula_unit": 0.85}, "without_it_on_the_same_k_points": {"sizes_of_spin_moments_μB": {"Pd": 0.45}, "net_spin_moment_μB_per_formula_unit": 0.86}, "list_of_orders": [{"order": "parallel spins (0.2 μB on Pd)", "energy_meV_per_magnetic_atom": 0}, {"order": "spins opposed in none of the Pd–Pd pairs at 7.14 Å and all at 9.25 Å (0.4 μB on Pd)", "energy_meV_per_magnetic_atom": 0.3}, {"order": "spins opposed in 1/3 of the Pd–Pd pairs at 7.14 Å and none at 9.25 Å", "energy_meV_per_magnetic_atom": 11.3}, {"order": "spins opposed in 2/3 of the Pd–Pd pairs at 7.14 Å and all at 9.25 Å", "energy_meV_per_magnetic_atom": 20}]}, "structure": {"cell": {"a": 7.154, "c": 9.234}, "sites": [["Tl", "1a", 0, 0, 0], ["Tl", "2d", "1/3", "2/3", 0.3852], ["Cu", "2d", "1/3", "2/3", 0.8047], ["Pd", "1b", 0, 0, 0.5], ["Br", "2d", "1/3", "2/3", 0.0518], ["Br", "6i", 0.1626, 0.8374, 0.6741]], "relaxed_in": "r²SCAN+U+rVV10 (U = 3 eV on Cu)", "starting_structure": "a calculated one from the Alexandria database"}, "ground_state": {"method": "r²SCAN+U+rVV10", "program": "dft", "energy_above_hull_meV_per_atom": 66}, "notes_on_the_results": {"notes": ["By their coarse meshes of k-points, the list's energies can be several meV off.", "The polarisation is averaged over about 0.1 eV, and is negative since it favours the minority spin.", "The magnetic order is undecided, since the lowest states are too close to rank with confidence. One of them has opposed spins and no net moment, and the values are for another.", "This is the lowest state found from 11 collinear starts. The list's distances and energies, per Pd, are from rougher runs with fewer k-points, on the structure relaxed from parallel spins. With the two compared states relaxed and with the full k-points, the best other state lies 0.1 meV per Pd higher. The list leaves out further states, from +21 up.", "It isn't a half-metal: the minority spin has a gap of 0.53 eV, but the Fermi level lies 0.15 eV above it.", "Its states at the Fermi level have no value with spin–orbit coupling, since the ground state and the further runs with it and without it don't all have the same net moment, which may or may not be the coupling's doing.", "The crystal comes out as a metal with its U, which suits insulators: a U favours moments, and an order of charges or orbitals that would open a gap can be missed."]}}